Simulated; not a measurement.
{"formula": "Sr2CoRhO6", "space_group": "C2/m", "property": "lattice thermal conductivity", "of": {"temperature_K": 300}, "method": {"name": "the phonons' Boltzmann equation with three-phonon, four-phonon and isotope scattering but none by electrons or spins, and wave-like tunnelling between branches, on forces from r²SCAN+U", "program": "The DFT code, phono3py 4.13 and FourPhonon 1.3, with our own scripts for the force constants", "known_error": "In our test on six metals, against the lattice's part in published calculations that have the electrons' scattering, three came within 15% and three were about 2 to 4 times too high, and four carbides and nitrides that we checked for their high values were 4 to 9 times too high."}, "notes": ["Co and Rh are ordered here on sites with like surroundings, over which a real sample may mix them at random. The conductivity is the ordered model's. Scattering by disorder is left out, so the disordered alloy's may be several times lower, above all where it mixes unlike masses.", "The conductivity is a mean over directions, for the perfect lattice as it is at 0 K, whether or not that survives to this temperature.", "The force constants were fitted to the forces in 142 randomly displaced supercells, without the long-range forces of Born charges, which need a gap.", "The forces are those of the ferromagnetic state that was calculated, at 0 K. Heat that the spins carry is left out, and so is their scattering of phonons. That scattering would lower the lattice's part, above all where the spins are disordered.", "The strongest bonds set the cubic forces' share, which says little of a loosely held atom.", "The carriers' medians are weighted by the heat that each mode carries, and that of the free path needn't be the product of the other two. These medians follow whichever modes still carry the heat, so more scattering can raise them.", "Branches are counted from the lowest at each wavevector.", "The phonons' mesh has 882 wavevectors, and a listed mode's share of the heat is that of all its equivalent wavevectors together. The modes nearest Γ also stand for the longer waves that the mesh misses, so their shares, and those of the lowest frequencies, depend on the mesh.", "Tunnelling between branches is in the conductivity, and is left out of the shares of the heat and of the medians.", "An element's sites are numbered in the order in which the structure lists them.", "The heat capacity and the diffusivity too are the vibrations' alone.", "The supercells' electrons are smeared by 0.2 eV, which weakens any anomaly that comes from the Fermi surface.", "Wavevectors q are in the reciprocal axes of the conventional cell.", "The remaining notes are on the crystal's structure and ground state.", "r²SCAN+U can choose the wrong magnetic order, or give one to a crystal that really has none."], "caution": "Some of these results are doubtful; see the notes after them.", "values": {"conductivity_W_per_m_K": 3.2, "conductivity_by_axis_W_per_m_K": {"a": 3.5, "b": 3.6, "c": 3.0}, "principal_conductivities_W_per_m_K": [2.6, 3.5, 3.6], "isotopically_pure_conductivity_W_per_m_K": 3.2, "conductivity_in_100_nm_grains_W_per_m_K": 2.9, "conductivity_by_axis_within_one_100_nm_grain_W_per_m_K": {"a": 3.1, "b": 3.1, "c": 2.7}, "frequency_below_which_heat_is_carried_in_100_nm_grains_cm-1": {"50%": 101, "90%": 335}, "percent_of_heat_by_the_lowest_three_branches_in_100_nm_grains": 49, "lattice_thermal_diffusivity_mm2_per_s": 1.1, "isochoric_heat_capacity_MJ_per_m3_K": 2.86, "heat_carriers": {"median_free_path_nm": 4.6, "median_speed_km_per_s": 2.7, "median_lifetime_ps": 2.3, "percent_of_heat_capacity_that_carries_half_the_heat": 3.6}, "frequency_below_which_heat_is_carried_cm-1": {"50%": 88, "90%": 319}, "percent_of_heat_by_frequency_cm-1": {"0 to 50": 21, "50 to 100": 34, "100 to 150": 9, "150 to 200": 16, "200 to 250": 5, "250 to 300": 3, "300 to 350": 3, "350 to 400": 3, "over 400": 5}, "percent_of_heat_by_branch": {"1": 17, "2": 25, "3": 12, "4": 4, "5": 2, "6": 1, "7 to 30": 38}, "modes_that_carry_the_most_heat": [{"branch": 3, "at": "q = (0, 1/7, 0)", "equivalent_wavevectors": 2, "frequency_cm-1": 39, "speed_km_per_s": 6.2, "lifetime_ps": 16, "percent_of_heat": 2.5}, {"branch": 3, "at": "q = (1/7, 0, −1/9)", "equivalent_wavevectors": 2, "frequency_cm-1": 47, "speed_km_per_s": 6.5, "lifetime_ps": 8.0, "percent_of_heat": 1.7}, {"branch": 3, "at": "q = (1/7, 0, 0)", "equivalent_wavevectors": 2, "frequency_cm-1": 57, "speed_km_per_s": 6.2, "lifetime_ps": 6.3, "percent_of_heat": 1.5}, {"branch": 2, "at": "q = (1/7, 0, −1/9)", "equivalent_wavevectors": 2, "frequency_cm-1": 26, "speed_km_per_s": 3.7, "lifetime_ps": 20, "percent_of_heat": 1.5}, {"branch": 2, "at": "q = (0, 1/7, 0)", "equivalent_wavevectors": 2, "frequency_cm-1": 21, "speed_km_per_s": 3.5, "lifetime_ps": 28, "percent_of_heat": 1.4}, {"branch": 2, "at": "q = (1/7, 1/7, 0)", "equivalent_wavevectors": 4, "frequency_cm-1": 38, "speed_km_per_s": 3.5, "lifetime_ps": 12, "percent_of_heat": 1.4}, {"branch": 3, "at": "q = (0, 0, 1/9)", "equivalent_wavevectors": 2, "frequency_cm-1": 58, "speed_km_per_s": 5.7, "lifetime_ps": 6.9, "percent_of_heat": 1.3}, {"branch": 2, "at": "q = (0, 1/7, 1/9)", "equivalent_wavevectors": 4, "frequency_cm-1": 41, "speed_km_per_s": 3.7, "lifetime_ps": 9.9, "percent_of_heat": 1.3}], "heat_capacity_weighted_anharmonic_linewidth_percent_of_frequency": 3.6, "cubic_forces_at_classical_thermal_displacements_percent_of_harmonic": 17, "four_phonon_percent_of_heat_carrying_phonons_scattering": 14, "tunnelling_percent_of_conductivity": 14}, "structure": {"cell": {"a": 7.637, "b": 7.976, "c": 5.455, "beta": 134.11}, "sites": [["Sr", "4g", 0, 0.249, 0], ["Co", "2c", 0, 0, 0.5], ["Rh", "2d", 0, 0.5, 0.5], ["O", "4h", 0, 0.256, 0.5], ["O", "4i", 0.2112, 0, 0.4324], ["O", "4i", 0.2894, 0, 0.0105]], "relaxed_in": "r²SCAN+U (U = 2.3 eV on Co)", "starting_structure": "a calculated one from the Alexandria database"}, "ground_state": {"method": "r²SCAN+U", "program": "dft", "energy_above_hull_meV_per_atom": 0, "magnetic_order": "ferromagnetic", "kind_of_order_is_decided_in_this_method": false}, "notes_on_the_results": {"notes": ["The direction of the lowest principal value lies 6° from the normal to a and b.", "In r²SCAN+U the crystal has no gap, or one of under 0.1 eV. Heat that electrons carry, which is most of a good metal's, is left out, and so is their scattering of phonons. In our test, InAs, InSb and black phosphorus, whose calculated gaps are under 0.1 eV, came within 13% of their measured conductivities. Cu, TiC and θ-TaN came within 15% of the lattice's part in published calculations that have that scattering, but W was 4 times as high. Al was about 2 to 3.5 times as high as published even without it. TiN, HfN, TaC and NbC, which were checked for their high values, were 4 to 9 times as high as published lattice parts.", "The conductivity would be 16% higher without four-phonon scattering, and 2% lower in the relaxation-time approximation.", "Our own correction for the longest sound waves, which phono3py's mesh samples poorly, gives 7% of the conductivity.", "The grains' walls are taken to scatter every phonon. The conductivity in grains includes 0.45 W/(m K) of tunnelling, which was calculated again with the walls' scattering added to the modes' widths. The values by axis within one grain include tunnelling.", "Tunnelling isn't calculated again for the mean values without four-phonon scattering and with one isotope of each element, but is held at 0.45 W/(m K).", "By the fitted force constants, the lowest optical mode at Γ is 62 cm⁻¹, with 98% of its kinetic energy on O (54% on O1 and 36% on O2); and the lowest mode of the waves that double the cell, at q = (0, 0, 1/2), is 43 cm⁻¹, with 72% of its kinetic energy on O (37% on O2 and 34% on O1) and 28% on Sr. A mode can be low because its atoms are heavy, so these shares needn't show which atom is held most loosely.", "A separate calculation of its harmonic spectrum, by frozen waves, found no imaginary mode at its own wavevectors.", "The remaining notes are on the crystal's structure and ground state.", "The crystal's relaxation began in space group P-1 with 10 atoms in the primitive cell, and ended within 0.03 Å of the higher symmetry of space group C2/m.", "The crystal comes out as a metal with its U, which suits insulators: a U favours moments, and an order of charges or orbitals that would open a gap can be missed.", "The ground state leaves out spin–orbit coupling, which is strong on Rh, and can change or remove the moments, and with them the order and any gap."]}, "run_times": {"this_property": ["Drawing of randomly displaced supercells: 2 s on 4 vCPUs (AMD EPYC).", "r²SCAN+U single point, 146 runs (spin-polarised): from 30 s (30 atoms, 50 k-points) to 5.2 min (40 atoms, 50 k-points) on 16 vCPUs, summing to 3.0 h.", "phono3py and FourPhonon, phonon Boltzmann transport with three-phonon scattering and randomly sampled four-phonon processes, after a fit of force constants to given forces (10 atoms, 882 three-phonon q-points): 4.6 min on 16 vCPUs (Intel Xeon).", "Together these used 49 vCPU-hours."]}}